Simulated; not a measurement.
{"formula": "La2PdCu3", "space_group": "Pmm2", "property": "orbital make-up of the electronic states", "method": {"name": "r²SCAN, with Löwdin's projections of the states", "program": "our DFT code", "known_error": "In our tests on 61 crystals, our DFT code and VASP agreed within 0.05 eV on a centre and 1 point on a share nine times in ten, but another choice of orbitals often changes a share by 10 to 60% of itself, and typically moves a centre by 0.1 eV, or by 0.3 for an early metal's d and 0.7 for a metal's p."}, "notes": ["Our DFT code projects the states on free atoms' orbitals, made orthogonal by Löwdin's method, and our own script averages over energy, so counts and shares are approximate.", "A shell's centre is the mean energy of the middle 80% of its filled states, over all its element's atoms, and its marks are the means around their 10% and 90% points. Its count includes its share of the bonds, so a formally empty shell has one too.", "Energies are from the Fermi level, and states are counted down to −12 eV, or −17 for La 5d. A shell may have gaps between its marks, so its centre is a mean and needn't be a level. Weight in a distant band can pull a mark far out, and the centre too.", "Densities of states are of both spins, and are converged to about 5%, except beside narrow peaks and in dips. Those at the Fermi level are averaged over about 0.1 eV, so beside a steep edge they take in its tail.", "The rest of the states lies in shells that aren't named, such as most elements' outer s, or in no orbital, as between the atoms. Most metals' empty p shells aren't projected on, so their neighbours' counts and shares take in part of that weight.", "The d shell of La is wide enough to take in part of the neighbours' states, so its weight in the filled states and at the Fermi level can be too high.", "The f shell of La is empty in the free atom, so its count is mixed in from other states, and its weight in the filled states and at the Fermi level depends much on the projection."], "values": {"filled_shells": {"La 5d": {"electrons_per_atom": 2.2, "centre_eV": -2.36, "lower_mark_eV": -4.6, "upper_mark_eV": -0.2}, "La 4f": {"electrons_per_atom": 0.2, "centre_eV": -2.12, "lower_mark_eV": -4.0, "upper_mark_eV": -0.2}, "Pd 4d": {"electrons_per_atom": 9.3, "centre_eV": -3.28, "lower_mark_eV": -4.3, "upper_mark_eV": -2.1}, "Cu 3d": {"electrons_per_atom": 9.7, "centre_eV": -3.1, "lower_mark_eV": -3.9, "upper_mark_eV": -2.3}}, "states_at_the_fermi_level_per_eV_per_atom": 0.7, "mean_states_per_eV_per_atom_in_ranges_from_the_fermi_level": {"−1.5 to 0 eV": 0.46, "−0.3 to 0 eV": 0.65, "0 to 0.3 eV": 0.64, "0 to 1.5 eV": 0.92}, "shares_at_the_fermi_level_percent": {"La 5d": 55, "Cu 3d": 6, "La 4f": 5, "Pd 4d": 3, "the rest": 30}, "states_at_the_fermi_level_per_eV_per_atom_of_its_element": {"La 5d": 1.16, "La 4f": 0.11, "Pd 4d": 0.14, "Cu 3d": 0.082}}, "structure": {"cell": {"a": 3.891, "b": 4.294, "c": 7.591}, "sites": [["La", "1a", 0, 0, 0], ["La", "1b", 0, 0.5, 0.4942], ["Pd", "1c", 0.5, 0, 0.3359], ["Cu", "1c", 0.5, 0, 0.6744], ["Cu", "1d", 0.5, 0.5, 0.1512], ["Cu", "1d", 0.5, 0.5, 0.8289]], "relaxed_in": "r²SCAN", "starting_structure": "a calculated one from the Alexandria database"}, "ground_state": {"method": "r²SCAN", "program": "our DFT code", "energy_above_hull_meV_per_atom": 11, "magnetic_order": "none"}, "notes_on_the_results": {"notes": ["Within 1.5 eV of the Fermi level the density of states, per eV and atom and averaged over about 0.1 eV, is highest (1.36) at +1.10 eV. Within 1.5 eV of the Fermi level it is lowest (0.26) at −0.50 eV."]}, "run_times": {"this_property": ["Our DFT code, r²SCAN single point with density of states (6 atoms, 360 k-points, 2,295-point k-mesh for the density of states): 32 s on 16 vCPUs (AMD EPYC)."]}}